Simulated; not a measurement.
{"material": "amorphous HfAl₂O₅", "defect": "Fe in place of Al", "method": "These results are calculated by density functional theory, in the hybrid HSE06 unless a key names another functional. The film is modelled by 6 periodic cells, with no surface, which were chosen from 8 for a low energy and a wide gap. First the learned potential PET-MAD-S 1.6 quenched them from the melt at about 70 K/ps, with springs to keep hot anions from pairing. r²SCAN then aged each by keeping whichever of over 100 local disturbances lowered it, and r²SCAN+rVV10 relaxed it to zero stress. Plain r²SCAN then relaxed its atoms once more. Each site is a random Al atom of a cell. The film only relaxes about the defect, and isn't melted or annealed with it, so an impurity that was there during growth may be bonded otherwise. Our plane-wave PAW DFT code relaxed each charge at fixed volume and spin, first in r²SCAN (500 eV) from distorted starts and from the neighbouring charges' structures, and then in HSE06 (450 eV) from the best of those, at the k-point (¼, ¼, ¼), with Γ too for the band edges. Spin–orbit coupling and zero-point motion are left out. Charged cells have Kumagai and Oba's correction, and vertical levels that of Gake et al., both in our own code, with the film's dielectric constants from perturbation theory in r²SCAN, at Γ in one to three of its cells.", "known_error": "In our tests, mostly on vacancies, H and main-group guests in oxides and nitrides, a site's thermodynamic level in HSE06 moved by 0.05 eV in VASP at the same structures (root mean square), by 0.2 in a cell four times as large, and by 0.2 with 60% more starts, which moved a mean of six sites by 0.1. Most hardly moved, and a few by 1 eV or more. Those starts moved HSE06's vertical levels by 0.4 eV, and formation energies in both HSE06 and r²SCAN by 0.2, apart from two sites in Si₃N₄. Where we compared them, HSE06's gaps of such cells lay from about 1.5 eV under measured ones (SiO₂ and AlN) to about 1 over (Nb₂O₅), so whether a level near an edge is in a real film's gap isn't settled.", "check_against_measurements": "In HSE06, eleven vertical levels in amorphous oxides were 0.9 eV from measured absorption, photoemission and detrapping energies (root mean square), which misses our bar of 0.6, though an absorption also has the attraction that these leave out. The error in a change was 1.2 eV, against 2.1 for predicting none. HSE06's thermodynamic levels in two silicate glasses failed against redox potentials in melts: under 80% of pairs were in order, and changes were worse than predicting none. A melt compensates each charge and these cells don't, and the errors follow the defect's charge, by about 1 eV for each unit.", "definitions": "A level is the Fermi level at which two relaxed charges are equal in energy, whatever barrier lies between them. A vertical level keeps the atoms of its first charge, and has no attraction between electron and hole. Each method's edges are its own highest filled and lowest empty levels of the same cell with nothing added. They can be tail states, and they and the film's own traps can lie on the miscoordinated atoms that a fast quench leaves. U is the level at which a charge gains an electron less that at which it loses one. It is given only at sites where every carrier is on or beside the defect, and the spin on the Fe changes in both steps with no bond between anions made or broken, so its mean needn't be the difference of the mean levels. A carrier counts as spread if under about half of it lies in a sphere of 15 atoms' volume. So small a cell can't hold a shallow, hydrogen-like state. A state with no unpaired electron is spin-restricted. Each method has its own state of each charge, which is the lowest that it found, except that one with a spread carrier has to be 0.7 eV lower to count, and one with a carrier trapped elsewhere 0.5 eV. Charges that weren't tried can be lower, as the film itself can trap further carriers. A bond is any contact within 0.45 Å of the covalent radii's sum that no third atom bridges at over 80°. Formation energies have the Fermi level at the method's own valence edge, and exchange atoms with bcc Fe and fcc Al. They leave out what the glass itself gained, where undoing the defect shows a gain. If the Fe held all the change, its formal valence would be the charge plus 3. An atom's spin or share is that in its Voronoi cell.", "charges_tried": ["+1", "0", "−1", "−2"], "site": "6 of 6", "place_angstrom": [8.25, 2.68, 8.55], "bonds_of_the_Al_that_was_there_in_r2scan": "O at 1.80, O at 1.81, O at 1.84, O at 1.84, O at 1.84 Å", "the_host_cells_atoms_by_number_of_bonds_in_r2scan": {"Al": {"4": 12, "5": 16}, "Hf": {"5": 1, "6": 6, "7": 6, "8": 1}, "O": {"2": 1, "3": 59, "4": 10}}, "structure_before_relaxing_made_from_the_r2scan_host": {"lattice_angstrom": [[10.791, 0.1, -0.042], [0.098, 10.955, 0.252], [-0.041, 0.252, 10.757]], "positions_angstrom": {"Al1": [6.26, 1.24, 0.0], "Al2": [2.2, 8.17, 2.0], "Al3": [1.73, 4.39, 8.65], "Al4": [5.03, 7.85, 1.93], "Al5": [6.22, 3.87, 6.17], "Al6": [8.32, 8.06, 10.44], "Al7": [5.21, 2.36, 2.54], "Al8": [2.79, 6.66, 9.93], "Al9": [5.79, 10.55, 2.61], "Al10": [7.37, 8.32, 4.0], "Al11": [9.44, 3.88, 0.47], "Al12": [7.8, 1.38, 5.52], "Al13": [8.97, 5.98, 2.09], "Al14": [10.79, 7.15, 8.44], "Al15": [3.87, 10.4, 11.01], "Al16": [1.21, 5.73, 1.28], "Al17": [8.58, 11.52, 2.58], "Al18": [5.78, 8.23, 9.68], "Al19": [8.44, 5.61, 4.8], "Al20": [10.71, 4.69, 6.47], "Al21": [3.26, 4.06, 3.18], "Al22": [4.01, 8.1, 4.74], "Al23": [6.09, 8.08, 6.47], "Al24": [4.8, 5.66, 8.22], "Al25": [1.66, 9.48, 9.8], "Al26": [0.92, 7.46, 5.62], "Al27": [5.47, 5.59, 3.84], "Hf28": [10.23, 8.89, 2.64], "Hf29": [9.37, 9.44, 5.95], "Hf30": [7.17, 10.64, 8.34], "Hf31": [10.33, 0.57, 7.71], "Hf32": [10.05, 2.88, 3.55], "Hf33": [2.32, 0.38, 2.7], "Hf34": [3.43, 1.25, 8.37], "Hf35": [2.83, 5.14, 5.9], "Hf36": [5.97, 4.76, 0.58], "Hf37": [10.67, 1.09, 0.13], "Hf38": [4.91, 0.54, 5.57], "Hf39": [1.71, 1.91, 5.59], "Hf40": [2.41, 3.09, 0.57], "Hf41": [7.77, 5.65, 8.47], "O42": [0.86, 5.72, 5.5], "O43": [2.72, 6.77, 0.94], "O44": [7.21, 1.45, 9.35], "O45": [5.57, 7.2, 4.8], "O46": [9.09, 5.53, 6.43], "O47": [10.81, 8.14, 6.98], "O48": [5.6, 0.9, 3.52], "O49": [2.68, 7.49, 5.71], "O50": [5.9, 4.79, 9.34], "O51": [7.29, 10.73, 6.12], "O52": [8.58, 4.13, 9.64], "O53": [1.34, 9.62, 2.91], "O54": [8.56, 1.6, 7.09], "O55": [5.67, 6.25, 2.12], "O56": [6.11, 2.66, 1.03], "O57": [10.48, 11.08, 5.95], "O58": [9.45, 4.78, 3.56], "O59": [13.15, 9.38, 0.61], "O60": [-0.23, 8.3, 4.61], "O61": [5.24, 0.49, 7.6], "O62": [3.12, 10.33, 9.27], "O63": [6.23, 6.52, 7.42], "O64": [3.43, 2.3, 2.33], "O65": [1.74, 5.21, 10.32], "O66": [4.63, 0.95, 10.21], "O67": [6.18, 8.89, 2.85], "O68": [10.48, 3.11, 5.49], "O69": [4.88, 9.38, 5.66], "O70": [2.99, 0.43, 4.6], "O71": [7.94, 4.74, 1.31], "O72": [0.72, 7.22, 2.28], "O73": [6.04, 8.93, 8.05], "O74": [3.65, 8.19, 3.02], "O75": [0.9, 1.64, 3.52], "O76": [6.84, 4.92, 4.86], "O77": [8.54, 1.55, 3.9], "O78": [2.66, 2.94, 9.29], "O79": [6.27, 2.23, 5.59], "O80": [9.27, 2.2, 1.54], "O81": [0.21, 5.32, 8.19], "O82": [8.55, 9.76, 3.69], "O83": [9.18, 7.19, 9.13], "O84": [7.08, 11.22, 1.61], "O85": [5.12, 3.91, 3.25], "O86": [10.29, 5.37, 1.04], "O87": [3.62, 1.88, 6.47], "O88": [7.38, 3.86, 7.48], "O89": [9.89, 10.69, 1.68], "O90": [5.02, 8.71, 0.38], "O91": [1.57, 3.71, 6.96], "O92": [3.66, 5.63, 4.08], "O93": [1.4, 7.78, 9.37], "O94": [8.26, 6.88, 3.54], "O95": [2.59, 3.49, 4.71], "O96": [9.1, 9.95, 7.92], "O97": [0.3, 10.55, 9.79], "O98": [7.71, 8.2, 5.74], "O99": [4.42, 7.06, 9.39], "O100": [9.05, 7.74, 1.29], "O101": [0.27, 3.23, 10.95], "O102": [1.8, 1.01, 0.75], "O103": [1.81, 4.34, 2.19], "O104": [6.94, 6.92, 10.24], "O105": [2.96, 5.63, 8.12], "O106": [7.37, 9.47, 10.03], "O107": [9.83, 1.94, 9.12], "O108": [1.49, 0.99, 7.46], "O109": [4.17, 10.64, 2.01], "O110": [4.07, 4.28, 0.65], "O111": [4.7, 4.6, 6.67], "Fe112": [8.25, 2.68, 8.55]}}, "gap_in_hse06_ev": 5.51, "gap_in_r2scan_ev": 4.44, "levels": [{"charges": "+1/0", "above_valence_edge_in_hse06_ev": 0.9, "below_conduction_edge_in_hse06_ev": 4.61, "above_valence_edge_in_r2scan_ev": 0.77}, {"charges": "0/−1", "above_valence_edge_in_hse06_ev": 3.55, "below_conduction_edge_in_hse06_ev": 1.96, "above_valence_edge_in_r2scan_ev": 2.99}, {"charges": "−1/−2", "above_valence_edge_in_hse06_ev": 5.58, "below_conduction_edge_in_hse06_ev": -0.07, "above_valence_edge_in_r2scan_ev": 4.35, "notes_on_hse06": ["Here it lies above the conduction edge, so charge −2 is at best metastable."]}], "vertical_levels": [{"from_charge": "+1", "to_charge": "0", "above_valence_edge_in_hse06_ev": 2.36, "below_conduction_edge_in_hse06_ev": 3.15}, {"from_charge": "0", "to_charge": "+1", "above_valence_edge_in_hse06_ev": -0.32, "below_conduction_edge_in_hse06_ev": 5.82, "notes_on_hse06": ["Here it lies within the valence band."]}, {"from_charge": "0", "to_charge": "−1", "above_valence_edge_in_hse06_ev": 4.65, "below_conduction_edge_in_hse06_ev": 0.86}, {"from_charge": "−1", "to_charge": "0", "above_valence_edge_in_hse06_ev": 2.4, "below_conduction_edge_in_hse06_ev": 3.11}, {"from_charge": "−2", "to_charge": "−1", "above_valence_edge_in_hse06_ev": 3.78, "below_conduction_edge_in_hse06_ev": 1.73}], "u_by_charge_in_hse06_ev": {"0": 2.66, "−1": 2.03}, "states_in_hse06": [{"charge": "+1", "unpaired_electrons": 4, "carriers": "on or beside the defect", "lowest_of_the_charges_tried_at_fermi_levels": "below 0.90 eV", "formation_energy_in_r2scan_ev": 3.82, "correction_included_in_hse06_ev": 0.23, "bonds_of_the_added_Fe": "O at 1.78, O at 1.79, O at 1.81, O at 1.82, O at 1.94 Å", "atoms_with_most_spin": [{"atom": "Fe112", "spin": 3.41}, {"atom": "O44", "spin": 0.18, "from_the_added_atom_angstrom": 1.9, "bonds": "Al at 1.74, Fe at 1.94, Hf at 2.15 Å"}, {"atom": "O88", "spin": 0.11, "from_the_added_atom_angstrom": 1.8, "bonds": "Fe at 1.78, Al at 1.79, Hf at 2.14 Å"}], "unpaired_electrons_tried_in_either_method": [0, 2, 4], "starts": {"HSE06": 1, "r²SCAN": 10}, "largest_force_ev_per_angstrom": 0.023}, {"charge": "0", "unpaired_electrons": 5, "carriers": "on or beside the defect", "lowest_of_the_charges_tried_at_fermi_levels": "above 0.90 eV and below 3.55 eV", "formation_energy_in_r2scan_ev": 4.59, "bonds_of_the_added_Fe": "O at 1.89, O at 1.89, O at 1.93, O at 1.94, O at 1.94 Å", "atoms_with_most_spin": [{"atom": "Fe112", "spin": 4.24}, {"atom": "O88", "spin": 0.15, "from_the_added_atom_angstrom": 1.9, "bonds": "Al at 1.74, Fe at 1.89, Hf at 2.07 Å"}, {"atom": "O44", "spin": 0.14, "from_the_added_atom_angstrom": 1.9, "bonds": "Al at 1.72, Fe at 1.89, Hf at 2.14 Å"}, {"atom": "O52", "spin": 0.14, "from_the_added_atom_angstrom": 1.9, "bonds": "Al at 1.78, Fe at 1.94, Hf at 2.06 Å"}], "unpaired_electrons_tried_in_either_method": [1, 3, 5], "starts": {"HSE06": 1, "r²SCAN": 11}, "largest_force_ev_per_angstrom": 0.028}, {"charge": "−1", "unpaired_electrons": 4, "carriers": "on or beside the defect", "lowest_of_the_charges_tried_at_fermi_levels": "above 3.55 eV", "formation_energy_in_r2scan_ev": 7.58, "correction_included_in_hse06_ev": 0.07, "bonds_of_the_added_Fe": "O at 1.94, O at 2.00, O at 2.01, O at 2.01, O at 2.06 Å", "atoms_with_most_spin": [{"atom": "Fe112", "spin": 3.64}], "other_minima": [{"uncorrected_energy_over_this_in_hse06_ev": 0.68, "unpaired_electrons": 2}], "unpaired_electrons_tried_in_either_method": [0, 2, 4], "starts": {"HSE06": 2, "r²SCAN": 14}, "largest_force_ev_per_angstrom": 0.024, "relaxed_positions_of_atoms_that_moved_over_0.15_angstrom": {"O44": [7.26, 1.18, 9.45], "O51": [7.09, 10.73, 6.06], "O52": [8.65, 4.38, 9.7], "O54": [8.47, 1.4, 7.09], "O88": [7.39, 3.99, 7.36]}}, {"charge": "−2", "unpaired_electrons": 3, "carriers": "on or beside the defect", "formation_energy_in_r2scan_ev": 11.93, "correction_included_in_hse06_ev": 0.42, "bonds_of_the_added_Fe": "O at 1.93, O at 1.97, O at 2.00, O at 2.04, Al at 2.98 Å", "atoms_with_most_spin": [{"atom": "Fe112", "spin": 3.24}, {"atom": "Al20", "spin": -0.16, "from_the_added_atom_angstrom": 3.0, "bonds": "O at 1.85, O at 1.86, O at 1.86, O at 1.92, O at 1.96, Fe at 2.98 Å"}, {"atom": "Hf41", "spin": -0.1, "from_the_added_atom_angstrom": 2.7, "bonds": "O at 2.01, O at 2.02, O at 2.16, O at 2.26, O at 2.28, O at 2.34, O at 2.49 Å"}], "other_minima": [{"uncorrected_energy_over_this_in_hse06_ev": -0.36, "unpaired_electrons": 5, "carriers": "some trapped elsewhere in the film"}, {"uncorrected_energy_over_this_in_hse06_ev": 0.59, "unpaired_electrons": 1}], "unpaired_electrons_tried_in_either_method": [1, 3, 5], "starts": {"HSE06": 4, "r²SCAN": 16}, "largest_force_ev_per_angstrom": 0.017, "relaxed_positions_of_atoms_that_moved_over_0.15_angstrom": {"Al20": [10.62, 4.6, 6.6], "O44": [7.34, 1.24, 9.43], "O51": [7.12, 10.76, 6.08], "O52": [8.54, 4.33, 9.82], "O54": [8.57, 1.46, 7.02], "O88": [7.29, 3.95, 7.31], "O101": [0.26, 3.25, 11.1], "O107": [10.12, 1.97, 9.1], "Fe112": [8.7, 3.06, 8.28]}}]}